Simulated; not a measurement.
{"formula": "K7Au5O2", "space_group": "Immm", "property": "relaxed structure and formation energy", "method": {"name": "r²SCAN", "program": "our DFT code", "known_error": "On alloys and other crystals with few anions or none in our tests, it missed measured formation enthalpies by 0.05 eV per atom and volumes by 1.5% on average. Its competing phases and elements may have used any of our builds. Put on one zero, their energies agreed within 0.13 meV per atom in nine of ten, but about one magnetic run in fifty ended in another state."}, "notes": ["A learned potential took the relaxation's first steps, and DFT finished it. No distortion of lower symmetry was looked for, except any that an order of spins or orbitals brings, so the crystal may be unstable against one.", "The values with spin–orbit coupling rest on a further run, with no atom moved. All the others leave it out. In our tests on six compounds, our DFT code and VASP differed by 0.01 eV per atom on average in the coupling's effect on the formation energy.", "The hull is built from a list of measured and predicted phases of these elements, in the same method. Most of those were relaxed by a learned potential and then loosely by DFT, which in a few left the potential's cell as it was.", "In our tests the cohesive energies of 22 transition metals missed by 0.4 eV per atom on average, and a compound carries its elements' errors in proportion.", "A label such as K1 counts that element's sites, in the structure's order.", "The formation energy is relative to bcc K, fcc Au and O₂ molecules.", "Our list of phases has no other structure of this formula, so none was compared.", "In an intermetallic compound, boride, carbide or silicide of a transition metal, the gap in r²SCAN can be too wide as well as too narrow.", "With spin–orbit coupling a gap in r²SCAN is usually too narrow, so it needn't be nearer the real one than the gap without."], "structure": {"cell": {"a": 5.295, "b": 9.103, "c": 15.993}, "sites": [["K", "2a", 0, 0, 0], ["K", "4h", 0, 0.2164, 0.5], ["K", "8l", 0, 0.2795, 0.1635], ["Au", "2d", 0.5, 0, 0.5], ["Au", "4i", 0, 0, 0.2911], ["Au", "4j", 0.5, 0, 0.1618], ["O", "4g", 0, 0.2791, 0]], "relaxed_in": "r²SCAN", "before_relaxation": {"source": "a calculated one, made by putting other elements into a structure from the Materials Project or the Crystallography Open Database and relaxing it with the learned potential PET-OMat", "space_group": "Immm", "cell": {"a": 5.434, "b": 9.235, "c": 16.319}, "sites": [["K", "2a", 0, 0, 0], ["K", "4h", 0, 0.2162, 0.5], ["K", "8l", 0, 0.2803, 0.1634], ["Au", "2d", 0.5, 0, 0.5], ["Au", "4i", 0, 0, 0.2933], ["Au", "4j", 0.5, 0, 0.1573], ["O", "4g", 0, 0.2804, 0]]}}, "values": {"formation_energy_eV_per_atom": -0.69, "energy_above_hull_meV_per_atom": 21, "cohesive_energy_eV_per_atom": 2.74, "band_gap_eV": 0.92, "gap_is_direct": false, "least_direct_gap_eV": 0.97, "density_g_per_cm3": 5.56, "volume_Å3_per_atom": 27.53, "magnetic_order": "none", "formation_energy_with_spin_orbit_eV_per_atom": -0.657, "band_gap_with_spin_orbit_eV": 0.79, "least_direct_gap_with_spin_orbit_eV": 0.84, "dimensions_of_bonding": 3, "is_polar": false, "nearest_neighbours_Å": {"Au–O": 2.01, "K–O": 2.54, "K–Au": 3.26, "Au–Au": 3.36}, "neighbours": {"K1": "2 O at 2.54 Å (180° apart), 8 K (4 at 3.65 and 4 at 3.70 Å) and 4 Au at 3.70 Å", "K2": "2 O at 2.65 Å (178° apart), 6 Au (2 at 3.30, 2 at 3.66 and 2 at 3.88 Å) and 6 K (2 at 3.70 and 4 at 3.72 Å)", "K3": "1 O at 2.61 Å, 7 Au at 3.26 to 3.67 Å and 3 K (1 at 3.65 and 2 at 3.72 Å)", "Au1": "2 O at 2.01 Å (180° apart)", "Au2": "8 K (2 at 3.26, 4 at 3.40 and 2 at 3.88 Å) and 2 Au at 3.36 Å", "Au3": "2 Au at 3.36 Å and 10 K at 3.44 to 3.70 Å [cuboctahedron]", "O": "1 Au at 2.01 Å and 5 K (1 at 2.54, 2 at 2.61 and 2 at 2.65 Å) [OAuK₅ octahedron]"}, "lowest_mixture_of_other_formulas": [{"formula": "K2Au3", "space_group": "Immm", "share_of_atoms": 0.571, "formation_energy_eV_per_atom": -0.369, "structure_is_from": "the Materials Project"}, {"formula": "K2O", "space_group": "Fm-3m", "share_of_atoms": 0.343, "formation_energy_eV_per_atom": -1.167, "structure_is_from": "the Materials Project"}, {"formula": "K3AuO2", "space_group": "P4_12_12", "share_of_atoms": 0.086, "formation_energy_eV_per_atom": -1.164, "structure_is_by_analogy": true}], "energy_above_that_mixture_meV_per_atom": 21}, "notes_on_the_results": {"notes": ["The relaxed crystal is itself among the listed phases, one built by analogy.", "No moments survive from a start with parallel spins.", "The band gap is indirect, from the zone-boundary point k = (0, 0.5, 0.5) to the zone-boundary point k = (0, 0, 1). The least direct gap lies at the zone-boundary point k = (0, 0, 1). Here k is in the reciprocal axes of the conventional cell."]}, "run_times": {"relaxation_and_ground_state": ["The learned potential PET-MAD, first guess at the structure, which DFT may not use (14 atoms): 13 s on 4 vCPUs (Intel Xeon).", "Our DFT code, r²SCAN single point, 3 runs (14 atoms): from 21 s (45 k-points) to 35 s (96 k-points) on 4 vCPUs (Intel Xeon), summing to 79 s.", "Our DFT code, r²SCAN relaxation (14 atoms, 48 k-points, 5 steps): 11 s on 16 vCPUs (Intel Xeon).", "Our DFT code, r²SCAN single point with band energies (14 atoms, 72 k-points, bands at 77 k-points): 17 s on 16 vCPUs (Intel Xeon).", "Our DFT code, r²SCAN single point with band energies (14 atoms, 72 k-points, bands at 18 k-points): 32 s on 4 vCPUs (Intel Xeon).", "Our DFT code, r²SCAN+SOC single point with band energies, 2 runs (14 atoms, 45 k-points): 24 s (bands at 11 k-points) and 35 s (with a search for the band edges over many further k-points) on 16 vCPUs (Intel Xeon).", "Together these used 31 vCPU-minutes."]}}